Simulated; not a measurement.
{"formula": "Ti5P3", "space_group": "P6_3/mcm", "property": "Bader charges", "method": {"name": "r²SCAN, with Bader's analysis of the density", "program": "our DFT code", "known_error": "In our tests on over 100 crystals, our DFT code's and VASP's mean charges of an element differed by 0.01 e in the median, and by about 0.3 e at most, in perchlorates, where our DFT code's match a calculation with all the electrons."}, "notes": ["Sites are numbered by element in the order of the structure's list, and are given only where an element's atoms differ by 0.05 e or more.", "A Bader charge is not an oxidation state: in a salt it's usually smaller, and in an alloy it also counts how the atoms share the space.", "Our own script averages the atoms' charges, and gives any maximum of the density on a bond between two like atoms of a non-metal or metalloid to those atoms.", "Electrons between the atoms, as in an electride, count as an atom's unless the density has a maximum there."], "caution": "The crystal's structure or ground state is in some doubt; see the notes after the results.", "structure": {"cell": {"a": 7.27, "c": 5.05}, "sites": [["Ti", "4d", "1/3", "2/3", 0], ["Ti", "6g", 0.2583, 0, 0.25], ["P", "6g", 0.6164, 0, 0.25]], "relaxed_in": "r²SCAN", "starting_structure": "a calculated one from the Materials Cloud three-dimensional crystals database, as copied in the data set Massive Atomic Diversity"}, "values": {"mean_charges_e": {"Ti": 1.17, "P": -1.95}, "charges_of_unlike_sites_e": {"Ti1": 1.12, "Ti2": 1.2}, "mean_basin_volumes_Å3": {"Ti": 10.9, "P": 20.4}}, "ground_state": {"method": "r²SCAN", "program": "our DFT code", "energy_above_hull_meV_per_atom": 33, "magnetic_order": "ferromagnetic", "kind_of_order_is_decided_in_this_method": false}, "notes_on_the_results": {"notes": ["The remaining notes are on the crystal's structure and ground state.", "Another structure of this formula, one from the Materials Project in space group Pnma, lies 11 meV per atom below the crystal.", "The magnetic order is undecided, since the lowest states are too close to rank with confidence. DFT often gives a metal weak moments that the real one lacks, so this one's may not be real."]}, "run_times": {"this_property": ["Our DFT code, r²SCAN single point with Bader charges (16 atoms, 480 k-points, spin-polarised): 32 s on 16 vCPUs (AMD EPYC)."]}}